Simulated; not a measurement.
{"material": "amorphous Zr₀.₆Si₀.₄O₁.₂₂N₀.₅₂ on 4H-SiC", "family": "amorphous insulators on GaN and silicon carbide", "design": {"channel": "4H-SiC", "host": "Zr", "guest": "Si", "share": 0.4, "nitrogen": 0.3}, "what": "one cell of amorphous Zr₀.₆Si₀.₄O₁.₂₂N₀.₅₂", "formula": "Zr24N20O50Si16", "method": "Quenched from the melt with the learned potential PET-MAD, which also gave the vibrations, and relaxed with its cell in r²SCAN (our DFT code). The gap with vibrations is from one snapshot, so its difference from the gap at rest is noisy. A gap is at Γ. It passes over one filled level for every 20 anions, and up to as many empty ones that are spread over fewer than ten atoms. The optical permittivity is from r²SCAN in VASP.", "check_against_measurements": {"summary": "Barriers for holes were compared with 18 photoemission values from three groups, mostly of simple oxides on GaN. A change of insulator within one group's values was 0.63 eV off, against 1.03 eV for predicting no change, but among the metal oxides alone it was hardly better than predicting no change. Barriers for electrons failed the same check (1.6 eV off, no better than no change), and oxynitrides, the interface's own dipole and the other properties are unchecked.", "properties": {"barrier for holes": {"bar": "missed, with an error in a change of 0.63 eV, where 0.5 was allowed and predicting no change gives 1.03", "least_change_taken_as_resolved": "0.65 eV"}}, "failed": {"barrier for electrons": "an error in a change of 1.63 eV, against a bar of 0.50 and 1.60 for predicting no change"}}, "known_limit": "Against 12 measured cases on GaN and SiC, ten of this method's conduction edges were within about 0.8 eV, as often high as low. MgO's was about 3 eV too low, and that of an oxide of Al and Ti 1.5 eV too high. So a change in the barrier for electrons between insulators was no better than predicting none.", "caveats": ["By our own rule, a cell is partly crystallised if its cations' strongest Bragg peak is over half a perfect crystal's. Glassy ones have 0.15 to 0.4 of it, and some lie between.", "The hybrid's gaps of these glasses can miss those of real films by about 2 eV either way. Silica's is 9.9 eV against a measured 8.9 (Afanas'ev and Stesmans, 2000), and MgO's barriers on GaN are 2.3 eV for holes and 0.1 for electrons, against a measured 1.2 and 2.8 (Supardan and colleagues, 2019)."], "quench_ps": 14.4, "partly_crystallised": false, "density_g_cm3": 4.156, "optical_permittivity_zz": 4.13, "gap_ev": {"r2scan": 3.35, "hse06": 4.264, "dielectric_dependent_pbe0": 4.956, "dielectric_dependent_pbe0_with_vibrations": 4.87}, "cations": {"Si": {"anions_around": 4.0, "median_bond_angstrom": 1.665}, "Zr": {"anions_around": 5.833, "median_bond_angstrom": 2.152}}, "largest_force_left_ev_angstrom": 0.042, "structure_from_learned_potential": {"lattice_angstrom": [[11.308, 0.0, 0.0], [0.0, 11.308, 0.0], [0.0, 0.0, 11.308]], "sites_fractional": [["Si", 0.7983, 0.8464, 0.4978], ["O", 0.5452, 0.4513, 0.9165], ["O", 0.3693, 0.3295, 0.8911], ["Si", 0.0237, 0.4275, 0.8265], ["N", 0.0488, 0.1102, 0.2484], ["N", 0.0783, 0.7178, 0.5562], ["N", 0.5494, 0.8745, 0.0663], ["Zr", 0.4769, 0.5013, 0.6444], ["O", 0.779, 0.9389, 0.6057], ["O", 0.8301, 0.2127, 0.1676], ["O", 0.1569, 0.5492, 0.156], ["O", 0.7105, 0.4376, 0.3012], ["O", 0.1732, 0.7283, 0.8326], ["N", 0.7987, 0.3069, 0.5884], ["Zr", 0.3184, 0.7338, 0.7184], ["Si", 0.9153, 0.3633, 0.5197], ["Zr", 0.5234, 0.4655, 0.2993], ["O", 0.9137, 0.3142, 0.3783], ["Si", 0.5687, 0.7301, 0.4539], ["Zr", 0.0231, 0.4722, 0.3135], ["O", 0.6521, 0.5005, 0.7125], ["Si", 0.3695, 0.2646, 0.7548], ["Zr", 0.734, 0.2517, 0.3205], ["O", 0.9948, 0.0843, 0.564], ["Zr", 0.7411, 0.913, 0.0988], ["O", 0.0466, 0.3039, 0.5598], ["O", 0.7075, 0.2427, 0.935], ["N", 0.7478, 0.4732, 0.0407], ["O", 0.7476, 0.1425, 0.7484], ["Zr", 0.1716, 0.4379, 0.5733], ["Zr", 0.1374, 0.1634, 0.9127], ["O", 0.9779, 0.1656, 0.0141], ["N", 0.5037, 0.2928, 0.6811], ["O", 0.4331, 0.9327, 0.2595], ["Zr", 0.1876, 0.8319, 0.9937], ["Si", 0.2945, 0.5868, 0.1311], ["N", 0.8318, 0.7099, 0.5544], ["Zr", 0.8213, 0.1075, 0.5867], ["O", 0.3127, 0.6047, 0.5825], ["N", 0.5942, 0.6474, 0.3328], ["N", 0.2963, 0.1364, 0.7841], ["Zr", 0.0183, 0.6996, 0.7399], ["Si", 0.4037, 0.4775, 0.9017], ["N", 0.1746, 0.9505, 0.1343], ["N", 0.9375, 0.5026, 0.1527], ["Si", 0.9381, 0.1158, 0.1454], ["Zr", 0.7645, 0.5829, 0.1942], ["Zr", 0.499, 0.7276, 0.1938], ["Zr", 0.7234, 0.6698, 0.711], ["O", 0.0773, 0.5072, 0.7186], ["Si", 0.0392, 0.5777, 0.07], ["N", 0.2225, 0.195, 0.0649], ["O", 0.6631, 0.8398, 0.4426], ["Zr", 0.0772, 0.9088, 0.5807], ["Zr", 0.0574, 0.9063, 0.287], ["Si", 0.2639, 0.2876, 0.3167], ["O", 0.3612, 0.3538, 0.2379], ["Zr", 0.3397, 0.9544, 0.4158], ["O", 0.561, 0.2704, 0.364], ["N", 0.9636, 0.501, 0.5002], ["O", 0.1446, 0.9862, 0.8706], ["O", 0.3114, 0.7168, 0.0691], ["O", 0.7632, 0.119, 0.4236], ["N", 0.2643, 0.2743, 0.4652], ["O", 0.6711, 0.7801, 0.8359], ["O", 0.2987, 0.3704, 0.68], ["N", 0.1566, 0.9957, 0.4218], ["O", 0.0507, 0.7202, 0.0478], ["N", 0.3896, 0.574, 0.7962], ["O", 0.9028, 0.976, 0.1575], ["O", 0.6496, 0.0293, 0.2037], ["O", 0.4315, 0.074, 0.4921], ["Zr", 0.2746, 0.662, 0.4095], ["N", 0.8826, 0.378, 0.8338], ["O", 0.5725, 0.6549, 0.5771], ["Zr", 0.0905, 0.1682, 0.4284], ["Zr", 0.3927, 0.2655, 0.0751], ["O", 0.1991, 0.7954, 0.3305], ["O", 0.0508, 0.5058, 0.9461], ["O", 0.5507, 0.3553, 0.1277], ["O", 0.343, 0.4871, 0.0343], ["O", 0.9896, 0.8693, 0.7266], ["O", 0.9153, 0.8889, 0.4179], ["O", 0.1063, 0.3111, 0.8319], ["O", 0.4597, 0.4447, 0.4709], ["O", 0.8689, 0.6291, 0.794], ["O", 0.1281, 0.3212, 0.2877], ["O", 0.4696, 0.8132, 0.7217], ["Si", 0.6958, 0.108, 0.879], ["Zr", 0.4504, 0.2506, 0.5047], ["O", 0.427, 0.783, 0.444], ["N", 0.5691, 0.5855, 0.1213], ["O", 0.2786, 0.1417, 0.279], ["N", 0.3689, 0.5991, 0.2599], ["Si", 0.6032, 0.4639, 0.0452], ["O", 0.7657, 0.0072, 0.9506], ["Si", 0.9562, 0.6519, 0.487], ["Si", 0.2668, 0.9886, 0.7819], ["Zr", 0.7251, 0.3377, 0.7497], ["Si", 0.1856, 0.0949, 0.1721], ["N", 0.2467, 0.9124, 0.6527], ["O", 0.4595, 0.1104, 0.0982], ["O", 0.181, 0.5113, 0.4069], ["O", 0.9636, 0.655, 0.3401], ["Si", 0.5166, 0.9934, 0.158], ["O", 0.5645, 0.0559, 0.8569], ["O", 0.7739, 0.7519, 0.1511], ["Zr", 0.8538, 0.3412, 0.0121], ["Zr", 0.5336, 0.8826, 0.8713], ["O", 0.3389, 0.8989, 0.8803]]}, "structure_after_r2scan": {"lattice_angstrom": [[11.615, -0.024, 0.323], [-0.024, 11.006, 0.132], [0.323, 0.132, 11.632]], "sites_fractional": [["Si", 0.7987, 0.8446, 0.4681], ["O", 0.5619, 0.481, 0.9118], ["O", 0.4, 0.3229, 0.8766], ["Si", 0.0418, 0.4295, 0.8582], ["N", 0.0421, 0.0984, 0.2635], ["N", 0.0715, 0.72, 0.6014], ["N", 0.5523, 0.8721, 0.0469], ["Zr", 0.4815, 0.4986, 0.6258], ["O", 0.7648, 0.933, 0.5746], ["O", 0.8285, 0.2052, 0.1887], ["O", 0.1598, 0.5386, 0.1238], ["O", 0.7005, 0.466, 0.3021], ["O", 0.1737, 0.7192, 0.8434], ["N", 0.8249, 0.3168, 0.6167], ["Zr", 0.3014, 0.7218, 0.7146], ["Si", 0.9264, 0.3693, 0.5223], ["Zr", 0.516, 0.4609, 0.278], ["O", 0.9024, 0.3483, 0.3838], ["Si", 0.5577, 0.7477, 0.444], ["Zr", 0.0395, 0.4881, 0.3219], ["O", 0.647, 0.5055, 0.6915], ["Si", 0.3504, 0.271, 0.7481], ["Zr", 0.7392, 0.2784, 0.3282], ["O", 0.9874, 0.0725, 0.5664], ["Zr", 0.7417, 0.9191, 0.0923], ["O", 0.0501, 0.2968, 0.5409], ["O", 0.6947, 0.2693, 0.8704], ["N", 0.7578, 0.4369, 0.0411], ["O", 0.779, 0.0892, 0.7555], ["Zr", 0.1705, 0.44, 0.5716], ["Zr", 0.1338, 0.1812, 0.9348], ["O", 0.9812, 0.1675, 0.0417], ["N", 0.4649, 0.3, 0.6497], ["O", 0.4307, 0.9132, 0.2423], ["Zr", 0.1933, 0.8424, 0.0074], ["Si", 0.2954, 0.5736, 0.1065], ["N", 0.837, 0.7115, 0.5352], ["Zr", 0.8182, 0.1041, 0.5919], ["O", 0.3103, 0.5956, 0.5784], ["N", 0.518, 0.6632, 0.3337], ["N", 0.2777, 0.1458, 0.8011], ["Zr", 0.0114, 0.6853, 0.7772], ["Si", 0.4252, 0.4739, 0.8865], ["N", 0.1778, 0.9333, 0.1614], ["N", 0.9461, 0.5372, 0.1791], ["Si", 0.9367, 0.1077, 0.1692], ["Zr", 0.7708, 0.5724, 0.1699], ["Zr", 0.4844, 0.7208, 0.1666], ["Zr", 0.7158, 0.6817, 0.6802], ["O", 0.0729, 0.4969, 0.7336], ["Si", 0.0381, 0.5927, 0.0748], ["N", 0.2246, 0.1807, 0.0765], ["O", 0.6732, 0.827, 0.4083], ["Zr", 0.0769, 0.9098, 0.6221], ["Zr", 0.074, 0.8675, 0.316], ["Si", 0.2579, 0.2873, 0.3166], ["O", 0.3621, 0.332, 0.2298], ["Zr", 0.335, 0.9455, 0.398], ["O", 0.5639, 0.2821, 0.3478], ["N", 0.9873, 0.508, 0.509], ["O", 0.1389, 0.9897, 0.901], ["O", 0.3217, 0.7125, 0.0551], ["O", 0.7443, 0.1591, 0.4485], ["N", 0.2639, 0.2762, 0.4608], ["O", 0.6673, 0.7904, 0.8082], ["O", 0.2534, 0.3584, 0.6942], ["N", 0.1523, 0.9677, 0.4432], ["O", 0.0562, 0.7381, 0.0632], ["N", 0.3953, 0.5575, 0.775], ["O", 0.8923, 0.9729, 0.1473], ["O", 0.6391, 0.0107, 0.1998], ["O", 0.4242, 0.07, 0.4693], ["Zr", 0.3297, 0.6399, 0.3982], ["N", 0.924, 0.3391, 0.8636], ["O", 0.579, 0.6669, 0.5607], ["Zr", 0.097, 0.149, 0.4321], ["Zr", 0.3894, 0.2607, 0.0623], ["O", 0.2399, 0.7792, 0.3453], ["O", 0.0151, 0.5513, 0.9416], ["O", 0.5435, 0.3482, 0.1062], ["O", 0.3523, 0.4773, 0.0134], ["O", 0.974, 0.8559, 0.7635], ["O", 0.906, 0.8968, 0.3864], ["O", 0.1485, 0.3591, 0.9104], ["O", 0.4495, 0.456, 0.4506], ["O", 0.8454, 0.5877, 0.7594], ["O", 0.1275, 0.3253, 0.2901], ["O", 0.4465, 0.8026, 0.7357], ["Si", 0.6889, 0.1192, 0.8581], ["Zr", 0.4422, 0.2471, 0.4841], ["O", 0.428, 0.8098, 0.474], ["N", 0.5872, 0.5789, 0.1212], ["O", 0.2563, 0.1304, 0.294], ["N", 0.3653, 0.5733, 0.2266], ["Si", 0.6142, 0.4587, 0.0363], ["O", 0.7486, 0.082, 0.9786], ["Si", 0.9752, 0.6619, 0.5083], ["Si", 0.258, 0.9943, 0.8064], ["Zr", 0.7804, 0.4043, 0.7588], ["Si", 0.1764, 0.0837, 0.1853], ["N", 0.2327, 0.9151, 0.6877], ["O", 0.4594, 0.1055, 0.0932], ["O", 0.1955, 0.5161, 0.4036], ["O", 0.0206, 0.6864, 0.3695], ["Si", 0.5151, 0.9835, 0.1446], ["O", 0.5664, 0.0567, 0.8423], ["O", 0.768, 0.7501, 0.1364], ["Zr", 0.8255, 0.2701, 0.9992], ["Zr", 0.5255, 0.8798, 0.8623], ["O", 0.3383, 0.9184, 0.8992]]}, "run_times": ["r²SCAN and HSE06 on the channel's crystal in our DFT code (8 atoms): 8 s on 16 vCPUs (Intel Xeon).", "melt, quench and vibrations of the glass with PET-MAD, 6 runs (110 atoms): 3,071 to 3,466 s each on 4 vCPUs (AMD EPYC).", "r²SCAN relaxation of the glass in our DFT code, 6 runs (110 atoms): 198 to 617 s each on 16 vCPUs (AMD EPYC, Intel Xeon).", "levels of the glass in our DFT code, once with HSE06 and twice with dielectric-dependent PBE0, 6 runs (110 atoms): 205 to 353 s each on 16 vCPUs (AMD EPYC, Intel Xeon).", "melt and quench of the insulator on the channel with PET-MAD, 10 runs (288 atoms): 1,504 to 2,338 s each on 16 vCPUs (AMD EPYC).", "r²SCAN relaxation of the stack in our DFT code, 10 runs (384 atoms): 191 to 587 s each on 16 vCPUs (AMD EPYC)."]}